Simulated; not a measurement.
{"formula": "SmBiW2O9", "space_group": "Pnma", "property": "relaxed structure and ground state", "method": {"name": "vdW-DF3-opt2", "program": "VASP 6.6.1", "in_general": "The crystal is relaxed with density functional theory in VASP, a plane-wave PAW code, using vdW-DF3-opt2, a nonlocal van der Waals functional, with spin. DFT starts from a learned potential's guess (PET-MAD or PET-OMat) where that lies near the starting structure, and from the starting structure too where the guess goes far. A few collinear magnetic orders are tried wherever a moment survives, and the relaxation keeps the starting symmetry unless such an order lowers it. All this is at 0 K, for perfectly ordered crystals, without zero-point energy, spin–orbit coupling or a Hubbard U. VASP gives the energies, forces and stresses, and our own optimiser moves the atoms and the cell, with the stress corrected for the finite cutoff.", "caveats": ["Sm's empty 4f level may really lie below the conduction band, and narrow the gap.", "Holding 4f in the core can leave false steps in formation energy against La and Lu, which keep it in the valence. We haven't measured them in vdW-DF3-opt2. A frozen 4f shell overstates the lanthanides' contraction. In our r²SCAN tests against measured cells, insulators' volumes were typically 2% too large with Pr or Nd and 1 to 2% too small with Dy to Tm, against 0.5% too large with Y, La or Lu.", "Spin–orbit coupling, which is left out, may narrow this gap. In our tests on 266 insulators with bismuth, pooled over methods from PBE and r²SCAN to hybrids and G₀W₀, it took 0.45 eV off the gap in the median, and up to 1.7.", "Our PAW files hold the 4f electrons of Sm in the core, as those of a trivalent ion, so its 4f moments and levels are left out unless a method treats that shell by name."]}, "notes": ["Sm is calculated as trivalent, with its 4f electrons held in the core, so their moment and levels are left out."], "structure": {"cell": {"a": 32.558, "b": 5.687, "c": 3.981}, "sites": [["Sm", "4c", 0.1669, 0.25, 0.2353], ["Bi", "4c", 0.0275, 0.25, 0.7858], ["W", "4c", 0.2937, 0.25, 0.2977], ["W", "4c", 0.422, 0.25, 0.7956], ["O", "4c", 0.2397, 0.25, 0.2272], ["O", "4c", 0.2977, 0.25, 0.7485], ["O", "4c", 0.4278, 0.25, 0.2482], ["O", "8d", 0.0285, 0.5207, 0.2403], ["O", "8d", 0.1116, 0.5028, 0.2374], ["O", "8d", 0.1787, 0.0245, 0.7322]], "relaxed_in": "vdW-DF3-opt2", "starting_structure": "a measured one from the Crystallography Open Database", "before_relaxation": {"space_group": "Pnma", "cell": {"a": 32.38, "b": 5.664, "c": 3.996}, "sites": [["Sm", "4c", 0.1665, 0.25, 0.236], ["Bi", "4c", 0.0275, 0.25, 0.7956], ["W", "4c", 0.294, 0.25, 0.3001], ["W", "4c", 0.4223, 0.25, 0.7982], ["O", "4c", 0.241, 0.25, 0.225], ["O", "4c", 0.2981, 0.25, 0.74], ["O", "4c", 0.4281, 0.25, 0.238], ["O", "8d", 0.028, 0.5203, 0.2371], ["O", "8d", 0.111, 0.5039, 0.24], ["O", "8d", 0.1787, 0.024, 0.733]]}}, "values": {"volume_Å3_per_atom": 14.18, "density_g_per_cm3": 7.85, "formation_energy_eV_per_atom": -2.483, "band_gap_eV": 2.86, "least_direct_gap_eV": 3.12, "magnetic_order_without_4f_moments": "none"}, "measured": ["Measured at an unlisted temperature: a = 32.380 Å, b = 5.664 Å and c = 3.996 Å (Li et al., Dalton Transactions, 2011; COD 7016237). The relaxed volume is 0.6% larger. In the measured cell, the relaxed fractional coordinates put every atom within 0.05 Å of its measured place."], "notes_on_the_results": {"notes": ["Relaxed SmBiW₂O₉: space group Pnma, 52 atoms in the primitive cell, 14.18 Å³ per atom, 7.85 g/cm³", "Neighbours: Sm has 7 O at 2.30 to 2.41 Å [2 more O at 3.07 Å]. Bi has 6 O (2 at 2.24, 2 at 2.38 and 2 at 2.66 Å). W1 has 5 O (4 at 1.78 to 1.82 and 1 at 2.19 Å) [WO₅ trigonal bipyramid]. W2 has 6 O (3 at 1.80 to 1.81 and 3 at 2.09 to 2.19 Å) [WO₆ octahedron, uneven bonds, angles 77 to 103°]. O1 and O5 have 1 W at 1.78 to 1.80 Å and 1 Sm at 2.30 to 2.37 Å. O2 and O3 have 2 W (1 at 1.80 to 1.81 and 1 at 2.19 Å) (169 to 173° apart). O4 has 1 W at 2.09 Å and 3 Bi (1 at 2.24, 1 at 2.38 and 1 at 2.66 Å). O6 has 1 W at 1.82 Å and 2 Sm at 2.39 and 2.41 Å. The shortest Bi–W distance is 3.45 Å, Sm–W 3.57 Å, Bi–Bi 3.77 Å, Sm–Sm 3.98 Å and W–W 3.98 Å.", "DFT ends in this structure both from the starting structure and from a learned potential's guess.", "Formation energy: −2.483 eV per atom, from rhombohedral Sm (space group R-3m), rhombohedral Bi (space group R-3m), bcc W (space group Im-3m) and O₂ molecules.", "Holding 4f in the core can leave false steps in formation energy against La and Lu, which keep it in the valence. We haven't measured them in vdW-DF3-opt2. A frozen 4f shell overstates the lanthanides' contraction. In our r²SCAN tests against measured cells, insulators' volumes were typically 2% too large with Pr or Nd and 1 to 2% too small with Dy to Tm, against 0.5% too large with Y, La or Lu. Sm's empty 4f level may really lie below the conduction band, and narrow the gap.", "Magnetism: no moments survive from a start with parallel spins. Sm's 4f moment is left out, since its 4f electrons are held in the core.", "Band gap (vdW-DF3-opt2): 2.86 eV, indirect, from a point near k = (0.17, 0.39, 0.47) to Γ. The least direct gap is 3.12 eV, at a point near k = (0, 0, 0.44). Spin–orbit coupling, which is left out, may narrow this gap. In our tests on 266 insulators with bismuth, pooled over methods from PBE and r²SCAN to hybrids and G₀W₀, it took 0.45 eV off the gap in the median, and up to 1.7. Here k is in the reciprocal axes of the conventional cell."]}, "run_times": {"this_calculation": ["The learned potential PET-OMat, first guess at the structure, which DFT may not use (52 atoms): 18 s on 4 vCPUs (AMD EPYC).", "VASP, vdW-DF3-opt2 single point, 3 runs (52 atoms): from 14 min to 30 min (both of those: 18 k-points, spin-polarised, light settings) on 32 vCPUs, summing to 61 min.", "The learned potential PET-OMat, finite-difference Hessian to precondition DFT's relaxation, 2 runs (52 atoms): 22 to 23 s each on 4 vCPUs (AMD EPYC).", "VASP, vdW-DF3-opt2 relaxation, 2 runs (52 atoms): 22 min (12 k-points, 5 steps) and 87 min (18 k-points, 6 steps) on 32 vCPUs.", "VASP, vdW-DF3-opt2 single point with band energies (52 atoms, 20 k-points, bands at 105 k-points): 46 min on 32 vCPUs (AMD EPYC).", "Together these used 115 vCPU-hours."]}}